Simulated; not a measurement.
{"formula": "TeO3", "space_group": "Pnma", "property": "large polarons", "method": {"name": "r²SCAN, by Fröhlich's model and Feynman's solution of it, from the band masses, the Born charges and the vibrations at Γ", "program": "dft", "known_error": "In our tests on six simple semiconductors and halides, the electrons' coupling lay within 20% of the value that follows from measurements in five (listed by Devreese, arXiv:cond-mat/0004497) and was half of it in CuCl (whose measured phonon we took from memory), and holes, edges of d or f bands and compounds of Pb, Bi or Po weren't tested."}, "notes": ["Spin–orbit coupling is left out. Where an edge is made of the levels of Te, other than s levels, it can change that carrier's mass severalfold, and the other values change with the mass.", "Masses are in electron masses, at the polar phonons' energy from each band edge, and α is the Fröhlich coupling. The model leaves out short-range forces, which can trap a carrier whatever its α.", "Here k is in the reciprocal vectors of the cell that is given.", "The remaining notes are on the crystal's structure and ground state.", "The gap in r²SCAN is typically 20 to 30% too narrow, by our tests."], "values": {"electron_frohlich_coupling": 1.64, "electron_polaron_binding_meV": 117, "electron_polaron_mass_m_e": 0.91, "hole_frohlich_coupling": null, "hole_polaron_binding_meV": null, "hole_polaron_mass_m_e": null, "mean_longitudinal_polar_phonon_meV": 70}, "structure": {"cell": {"a": 5.201, "b": 7.252, "c": 5.006}, "sites": [["Te", "4a", 0, 0, 0], ["O", "4c", 0.0255, 0.25, 0.1231], ["O", "8d", 0.1907, 0.0608, 0.6848]], "relaxed_in": "r²SCAN", "starting_structure": "a calculated one from the Materials Project"}, "ground_state": {"method": "r²SCAN", "program": "dft", "energy_above_hull_meV_per_atom": 17, "magnetic_order": "none"}, "notes_on_the_results": {"notes": ["ε∞ is 4.48 and ε₀ is 12.5, and 1/ε∞ − 1/ε₀, as a mean over directions, is 0.143. The longitudinal polar modes that screen most lie between 40 and 110 meV.", "Electrons, at Γ: the conductivity mass is 0.67, and α uses ⟨√m⟩² = 0.64. Summed over the polar modes, α is 1.64, and with a mean phonon of 70 meV the length √(ħ/2mω) is 9.2 Å. The polaron is bound by 117 meV, and its mass is 0.91.", "Holes, at a point near k = (0, 0.33, 0): the conductivity mass is 3.5, and α uses ⟨√m⟩² = 3.3. Summed over the polar modes, α is 3.71, and with a mean phonon of 70 meV the length √(ħ/2mω) is 4.1 Å. The polaron is bound by 274 meV, and its mass is 8.4. By direction and band, the masses run from about 1.3 to 11 or more, so one mass stands for them only roughly. So heavy a carrier, with so short a length, may really be a small polaron, which this model doesn't describe. The conductivity mass and the polaron's mass are unsure, since they depend on how the band is interpolated and averaged between the calculated directions. The band is no ellipsoid, and by a rough estimate its warping could change the polaron's mass by over a fifth. None of these numbers for the holes counts as a value, since in some directions their band turns back short of the energy at which its mass is fitted, so that the fitted masses jump from one direction to the next, and since in r²SCAN another valley at a point near k = (0.07, 0, 0), or a flat stretch of the band, lies within 0.05 eV of their edge, and the model leaves that out.", "Each band within 0.12 eV of an edge is calculated out to 0.4 Å⁻¹ from it, and interpolated smoothly between the calculated directions. The conductivity mass is from the carriers' mean squared speed in those bands, by Boltzmann's weights. Their kT is set to two fifths of the phonons' energy, so that a parabolic band's current would be carried at that energy.", "For the coupling and the range of masses, a band is taken as a parabola in each direction, which understates α and the polaron's mass where it flattens further out. Where it doesn't reach the phonons' energy, the parabola is fitted where it comes nearest to that, and is rough. In the coupling, a split-off band counts by its Boltzmann factor at 300 K, or is left out if it's over 0.04 eV away and flat in some direction. A polaron's mass is the conductivity mass times the factor that Feynman's whole solution gives for the ellipsoid that best fits its band.", "The remaining notes are on the crystal's structure and ground state.", "The crystal lies 17 meV per atom above another structure of this formula, a measured one (COD 7035629) in space group R-3c."]}, "run_times": {"this_property": ["r²SCAN DFPT Γ-point phonons, permittivity and Born charges with their ground state (16 atoms, 90 k-points, further k-points of its own for the field's response): 66 s on 16 vCPUs (AMD EPYC).", "r²SCAN single point with band energies, 4 runs (16 atoms, 72 k-points): from 10 s (bands at 1 k-point) to 19 s (bands at 56 k-points) on 4 vCPUs (AMD EPYC), summing to 49 s.", "r²SCAN single point with band energies (16 atoms, 72 k-points, bands at 99 k-points): 10 s on 16 vCPUs (AMD EPYC).", "Together these used 24 vCPU-minutes."]}}